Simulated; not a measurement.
{"formula": "K3Na3MgBr8", "space_group": "R-3m", "property": "electric field gradients and quadrupole couplings", "method": {"name": "r²SCAN+rVV10", "program": "dft", "known_error": "In our tests on 74 crystals, 83 quadrupole couplings of various elements lay typically 10% from the measured ones, and within 25% four times in five, though small ones can be far off."}, "notes": ["The gradients are for atoms at rest. Vzz is the tensor's principal value of largest size. A coupling is the size of eQVzz/h, for the isotope's tabulated quadrupole moment Q (Stone, IAEA, INDC(NDS)-0833, 2021). A site's number counts its element's sites in the structure's order.", "The remaining notes are on the crystal's structure and ground state.", "The gap of a halide in r²SCAN+rVV10 is typically 25 to 35% too narrow, by our tests."], "structure": {"cell": {"a": 8.495, "c": 22.327}, "sites": [["K", "9d", 0.5, 0, 0.5], ["Na", "9e", 0.5, 0, 0], ["Mg", "3a", 0, 0, 0], ["Br", "6c", 0, 0, 0.2595], ["Br", "18h", 0.1531, 0.8469, 0.0683]], "relaxed_in": "r²SCAN+rVV10", "starting_structure": "a calculated one from the Alexandria database"}, "values": {"sites": {"K": {"Vzz_1e21_V_per_m2": -1.43, "asymmetry": 0.27, "isotope": "39K", "quadrupole_coupling_size_MHz": 2.08, "highest_NQR_line_MHz": 1.05}, "Na": {"Vzz_1e21_V_per_m2": 0.28, "asymmetry": 0.33, "isotope": "23Na", "quadrupole_coupling_size_MHz": 0.712, "highest_NQR_line_MHz": 0.362}, "Mg": {"Vzz_1e21_V_per_m2": 0.117, "asymmetry": 0.0, "isotope": "25Mg", "quadrupole_coupling_size_MHz": 0.564, "highest_NQR_line_MHz": 0.169}, "Br1": {"Vzz_1e21_V_per_m2": 1.57, "asymmetry": 0.0, "Vzz_axis": "along c", "isotope": "79Br", "quadrupole_coupling_size_MHz": 11.7, "highest_NQR_line_MHz": 5.84}, "Br2": {"Vzz_1e21_V_per_m2": 7.29, "asymmetry": 0.21, "Vzz_axis": "towards a neighbouring Mg", "isotope": "79Br", "quadrupole_coupling_size_MHz": 54.4, "highest_NQR_line_MHz": 27.4}}}, "ground_state": {"method": "r²SCAN+rVV10", "program": "dft", "energy_above_hull_meV_per_atom": 24, "magnetic_order": "none"}, "notes_on_the_results": {"notes": ["By Löwdin's projections, Br1's p orbital along the axis of Vzz holds 1.92 electrons, and the two across it 1.93 each on average; Br2's p orbital along the axis of Vzz holds 1.90 electrons, and the two across it 1.93 each on average. These counts move charge from anions to cations, so they compare only between sites with like neighbours, and to about 0.03 electron. In our tests an imbalance of under 0.2 electron followed the gradient poorly."]}, "run_times": {"this_property": ["r²SCAN+rVV10 single point with electric field gradients (15 atoms, 108 k-points): 31 s on 4 vCPUs (Intel Xeon).", "r²SCAN+rVV10 single point (15 atoms, 108 k-points): 40 s on 4 vCPUs (Intel Xeon).", "Together these used 4.7 vCPU-minutes."]}}